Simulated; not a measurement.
{"what": "the Al 2p, Ti 2p and N 1s XPS lines at a defect", "defect": "Al in place of N", "place": "in the electrode's outer plane at interface 1", "stack": "monoclinic HfO₂(010) between TiN(001) electrodes with 7.5 more O per nm²", "series": ["XPS lines: The electrode's outermost N site at interface 1, in a stack of monoclinic HfO₂(010) between TiN(001) electrodes with 7.5 more O per nm², by what takes it"], "model": "The clean cell has 304 atoms and an area of 107 Å², with sides of 10.6 and 10.7 Å. It repeats the electrode and the oxide with no vacuum, so it's a shorted capacitor with two interfaces, whose outer planes of metal are 21.9 Å apart. The electrode is 5 atomic planes of rock-salt TiN(001). It's strained by +2.5% and −3.0% in the plane, to fit the oxide, which has r²SCAN's lattice. The oxide has 8 O atoms beyond its formula for each interface. From interface 1 to 2, its planes of 8 cations have 16, 16, 16, 16, 16, 16, 16 and 16 O atoms before, between and after them. The learned potential PET-MAD annealed its faces from 2200 K, with springs that kept the electrode whole and the layers from mixing. r²SCAN took the lowest of 3 such stacks, tried 14 local disturbances on it (none of the last round lowered it by over 0.06 eV), and relaxed its atoms and period. It is one model, and a real interface has many structures.", "method": "XPS binding energies by ΔSCF in VASP 6.6.1, with plane waves to 420 eV and PAW potentials, in the meta-GGA r²SCAN, the meta-GGA LAK and the GGA PBEsol, each self-consistent. A binding energy is the total energy with one core electron taken from one atom, less the ground state's, with the atoms held. The valence electrons relax about the hole. The hole is spherical and has no spin, and the other core electrons are frozen, so there are no multiplets, spin–orbit splittings, satellites or widths. The structures were relaxed beforehand in our DFT code's r²SCAN. The runs have the one k-point (¼, ¼, 0), 0.2 eV of Gaussian smearing and no spin. The electron goes to the Fermi level, so the cell stays neutral. The hole's periodic images are removed by this study's own model of a Gaussian charge between grounded plates, with the oxide's calculated optical permittivity. The metal's electrons screen the hole, partly on its own atom, whose gain is counted in the bands within about 1 eV of the Fermi level. Holes are made only in the metal and within about 5.5 Å of it, since in so small a cell a further one and its images can pull the oxide's conduction band down to the Fermi level. The defect has the lowest form that a search found near its site, from starts that were built by rule or proposed by learned potentials. It's named as it was built, and its bonds show what it became. Only a few of the added and near atoms have a hole. Most near ones were picked for a bond to an added atom or for the largest change of their potential in our DFT code, so they aren't typical. The Fermi level sets its charge. Its own images are removed by that model too, with the static permittivity and a charge that is fitted to the far atoms' levels. The PAW files are Al_GW, Hf_sv_GW, N, O and Ti_sv. Where mixing didn't settle, a run went on by direct minimisation, and any error from FEXCP is that first try's.", "known_errors": "Against measurements, this study's HSE06 values (r²SCAN's at metals) were off on average by 0.32 eV (28.4%) in 55 shifts of atoms at interfaces or defects (with the right sign in 50 of the 51 of 0.3 eV or more), 0.33 eV (12.1%) in 16 shifts between layers (with the right sign in 16 of the 16 of 0.3 eV or more) and 0.42 eV (42% of a typical shift of 1 eV) in 38 lines counted from another element's or from a metal's Fermi level. Our marks are 25% with nine right signs in ten for each of the first two groups, and 0.5 eV for the third. By those, the first misses. Without GeO₂'s values, whose miss led us to change Ge's PAW file, the first group was 0.29 eV (26.6%) off, and the first misses. 49 more measured values have no calculated one. A measured peak's assignment to a bonding is itself often inferred, and some were measured on another shell, as Ga's and Ge's 3d. As a test of the frozen core, HSE06's shifts between gas molecules were set against all-electron ΔSCF in PySCF: Al 2p was, on average over 2 shifts, 0.15 eV (12%) off; Ti 2p was, in one shift, 0.29 eV (7%) too large; N 1s was, on average over 5 shifts, 0.07 eV (2%) off. The oxide's binding energies include this model's interface dipole, and are probably too high: against 18 measurements, such stacks' barriers for electrons in our DFT code's HSE06 were 0.8 eV off on average (25%) with oxidised interfaces and 1.3 eV (42%) with stoichiometric ones, mostly too low. In r²SCAN, in two stacks on Ru, a 4 × 4 mesh of k-points lowered the metal's line by 0.12 to 0.13 eV, which can be most of a metal atom's shift, and six of the oxide's by up to 0.06 eV (6% of a shift of 1 eV). In four stacks, twice the area moved eight of the oxide's lines by −0.07 to +0.12 eV. It raised most those whose hole draws part of an electron into the oxide, as happens where the barrier is low. ", "notes": ["With the defect, Al305 lies 2.0 Å from the site of N106, on which it was put; the added Al305 has taken the site of Ti118, which has moved by 2.3 Å; N99 has moved onto the site of N106; 27 bonds beyond the defect's own atoms have formed or broken, so the changes include a rearrangement of the stack."], "conventions": "A shift is positive where the binding energy is higher, and counts from a layer's mean line in the clean stack: Ti 2p and N 1s from that of the electrode. A mean line is that of the layer's regular inner atoms, with their mean initial state and the mean screening of up to three of them. In the oxide they are those 3 to 5.5 Å from the metal, which screens them more than it would a thick film, and so unevenly that this zero is uncertain by a few tenths of an eV. A shift's initial-state part is that of the core's Kohn–Sham level in the ground state, and its final-state part is the rest, which comes from how the hole is screened. Each binding energy is calculated as a difference from the same line in a gas, and put on an absolute scale by the measured Al 2p at 79.33 eV in Al(C₅H₇O₂)₃ (as given in Schaaf, Lawrence Berkeley Laboratory preprint LBL-4176, 1975, on an old scale that is probably about 0.2 eV low), Ti 2p₃/₂ at 465.4 eV in TiCl₄ (as given in Kahk, Faraday Discuss., 236, 364, 2022) and N 1s at 405.56 eV in NH₃ (as given in Huang, J. Chem. Theory Comput., 20, 7990, 2024). A shift uses no measured value. Bader charges are our DFT code's, in r²SCAN, without the hole. Atoms keep their numbers in the clean stack. A depth counts from the plane that divides two layers, which an interface's own atoms can lie on either side of. Added atoms follow the last. A change is an atom's binding energy with the defect, less its own in the clean stack. Places in Å count from the defect's centre, with z across the layers.", "mean_lines_of_the_clean_stack": [{"line": "Ti 2p", "layer": "electrode", "inner_atoms": 12, "of_which_a_hole_counts_in_the_mean": 1, "shift_eV": "the zero", "Ti 2p₃/₂ binding energy from the Fermi level, eV": {"r²SCAN": 455.15, "LAK": 455.02, "PBEsol": 455.58}, "standard_deviation_of_their_initial_state_shifts_in_PBEsol_eV": 0.04}, {"line": "N 1s", "layer": "electrode", "inner_atoms": 12, "of_which_a_hole_counts_in_the_mean": 1, "shift_eV": "the zero", "N 1s binding energy from the Fermi level, eV": {"r²SCAN": 397.06, "LAK": 397.0, "PBEsol": 397.29}, "standard_deviation_of_their_initial_state_shifts_in_PBEsol_eV": 0.08}], "the_same_atoms_in_the_clean_stack": [{"atom": "Ti110", "place": "0.3 Å outside the electrode's outer plane at interface 1", "bonds_angstrom": {"O122": 1.942, "N106": 2.084, "N98": 2.124, "N99": 2.13, "N117": 2.206, "O294": 2.221, "N78": 2.71}, "bader_charge": 2.08, "Ti 2p shift, eV": {"r²SCAN": 1.02, "LAK": 1.07, "PBEsol": 0.89}, "parts_of_PBEsol's_shift_eV": {"initial_state": 0.75, "final_state": 0.14}, "Ti 2p₃/₂ binding energy from the Fermi level, eV": {"r²SCAN": 456.17, "LAK": 456.1, "PBEsol": 456.46}}, {"atom": "N116", "place": "0.3 Å into the electrode from the electrode's outer plane at interface 1", "bonds_angstrom": {"Ti95": 1.977, "Ti114": 2.042, "Ti115": 2.143, "Ti118": 2.166, "Ti119": 2.351}, "bader_charge": -1.58, "N 1s shift, eV": {"r²SCAN": -0.96, "LAK": -1.0, "PBEsol": -0.94}, "parts_of_PBEsol's_shift_eV": {"initial_state": -0.96, "final_state": 0.02}, "N 1s binding energy from the Fermi level, eV": {"r²SCAN": 396.1, "LAK": 396.0, "PBEsol": 396.36}}], "with_the_defect": [{"place": "in the electrode's outer plane at interface 1", "new_bonds_angstrom": {"Ti84–O291": 2.0, "N88–Al305": 2.24, "N89–Ti119": 2.06, "Ti91–N99": 2.04, "N99–Ti105": 2.11, "N99–Al305": 1.95, "N102–Al305": 2.13, "Ti103–O290": 2.21, "Ti103–O296": 2.18, "N107–Al305": 2.03, "Ti110–O291": 2.1, "Ti111–O121": 2.0, "Ti111–O291": 2.01, "N116–Al305": 2.28, "Ti118–O140": 2.51, "Ti118–O289": 1.87, "O126–Al305": 1.85, "O127–Hf131": 2.07, "O128–Hf131": 2.2, "Hf135–O293": 2.13, "Hf136–O295": 2.55}, "broken_bonds_angstrom": {"Ti84–N99": 3.7, "N99–Ti120": 4.83, "N102–Ti118": 3.43, "Ti103–O291": 3.5, "N107–Ti118": 3.55, "Ti114–O128": 3.85, "Ti119–O124": 3.14, "Ti119–O127": 3.39, "O121–Hf133": 2.95, "O126–Hf134": 3.44, "Hf129–O145": 3.31, "Hf131–O291": 3.45}, "atoms_with_a_hole": [{"atom": "Al305", "which": "added", "place": "in the electrode's outer plane at interface 1", "bonds_angstrom": {"O126": 1.851, "N99": 1.949, "N107": 2.026, "N102": 2.126, "N88": 2.238, "N116": 2.283}, "bader_charge": 2.54, "Al 2p binding energy from the Fermi level, eV": {"r²SCAN": 74.57, "LAK": 74.64, "PBEsol": 74.47}}, {"atom": "Ti110", "which": "4.0 Å from the defect's centre", "place": "0.4 Å outside the electrode's outer plane at interface 1", "bonds_angstrom": {"O122": 1.992, "O294": 2.036, "O291": 2.101, "N98": 2.102, "N99": 2.116, "N117": 2.213}, "bader_charge": 2.13, "Ti 2p shift, eV": {"r²SCAN": 1.14, "LAK": 1.18, "PBEsol": 1.02}, "parts_of_PBEsol's_shift_eV": {"initial_state": 1.04, "final_state": -0.02}, "Ti 2p₃/₂ binding energy from the Fermi level, eV": {"r²SCAN": 456.29, "LAK": 456.21, "PBEsol": 456.6}, "change_eV": {"r²SCAN": 0.12, "LAK": 0.11, "PBEsol": 0.14}, "parts_of_PBEsol's_change_eV": {"initial_state": 0.29, "final_state": -0.15}}, {"atom": "N116", "which": "bonded to the added Al", "place": "0.3 Å into the electrode from the electrode's outer plane at interface 1", "bonds_angstrom": {"Ti118": 1.891, "Ti95": 2.08, "Ti114": 2.129, "Ti119": 2.148, "Al305": 2.283, "Ti115": 2.327}, "bader_charge": -1.76, "N 1s shift, eV": {"r²SCAN": 0.07, "LAK": 0.06, "PBEsol": 0.06}, "parts_of_PBEsol's_shift_eV": {"initial_state": -0.12, "final_state": 0.18}, "N 1s binding energy from the Fermi level, eV": {"r²SCAN": 397.13, "LAK": 397.06, "PBEsol": 397.35}, "change_eV": {"r²SCAN": 1.03, "LAK": 1.06, "PBEsol": 0.99}, "parts_of_PBEsol's_change_eV": {"initial_state": 0.83, "final_state": 0.16}}], "near_atoms_angstrom": {"Al305": [0.0, 0.0, 0.0], "O126": [-0.06, -0.36, 1.81], "N99": [0.4, 1.9, -0.2], "N107": [-2.02, 0.14, -0.11], "N102": [2.02, -0.59, -0.26], "N88": [0.03, -0.19, -2.23], "N116": [-0.28, -2.25, -0.24], "Ti105": [2.45, 1.43, -0.07], "Ti118": [-0.21, -2.36, 1.64], "Ti91": [0.34, 1.91, -2.24], "Ti92": [-2.04, 0.24, -2.18], "Ti119": [-2.4, -1.89, -0.17], "Ti87": [2.1, -0.57, -2.34], "Ti114": [1.81, -2.62, -0.37], "Ti95": [-0.3, -2.26, -2.32], "Hf130": [-1.77, 0.15, 2.86], "Ti111": [-2.0, 2.68, 0.44], "Ti110": [0.77, 3.88, 0.44]}, "PBEsol's initial-state changes of the near atoms' lines, with no hole, eV": {"O126 1s": 0.38, "N99 1s": 0.16, "N107 1s": 0.05, "N102 1s": 0.02, "N88 1s": 0.14, "N116 1s": 0.83, "Ti105 2p": 0.03, "Ti118 2p": -0.43, "Ti91 2p": -0.1, "Ti92 2p": -0.11, "Ti119 2p": -0.81, "Ti87 2p": -0.18, "Ti114 2p": -0.62, "Ti95 2p": -0.08, "Hf130 4f": 0.62, "Ti111 2p": 0.1}}], "agreement_of_the_functionals_on_the_changes": {"margin": 0.1, "all methods": {"on_each_atom's_sign": {"agree": 2, "disagree": 0}, "on_each_pair's_order": {"agree": 1, "disagree": 0}}, "LAK against r²SCAN": {"on_each_atom's_sign": {"agree": 2, "disagree": 0}, "on_each_pair's_order": {"agree": 1, "disagree": 0}, "mean_difference": 0.01, "mean_absolute_difference_as_percent_of_the_mean_size": 3.5, "mean_absolute_difference_in_changes_between_atoms_as_percent_of_their_mean_size": 4.4}, "PBEsol against r²SCAN": {"on_each_atom's_sign": {"agree": 2, "disagree": 0}, "on_each_pair's_order": {"agree": 1, "disagree": 0}, "mean_difference": -0.01, "mean_absolute_difference_as_percent_of_the_mean_size": 5.2, "mean_absolute_difference_in_changes_between_atoms_as_percent_of_their_mean_size": 6.6}}, "median minutes for one hole on 32 CPUs, with each functional starting from the last one's orbitals": {"PBEsol": 17.2, "r²SCAN": 12.4, "LAK": 18.5}, "run_times": ["single points of the ground state in VASP, in PBEsol, then r²SCAN, then LAK, 2 runs (304 atoms): 1,806 to 3,505 s each on 32 vCPUs (AMD EPYC).", "single points with a core hole in VASP, in PBEsol, then r²SCAN, then LAK, 7 runs (304 atoms): 1,450 to 3,851 s each on 32 vCPUs (AMD EPYC)."]}